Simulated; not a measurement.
{"formula": "Sr3Al2Si3", "space_group": "Cmcm", "property": "orbital make-up of the electronic states", "method": {"name": "r²SCAN, with Löwdin's projections of the states", "program": "our DFT code", "known_error": "In our tests on 61 crystals, our DFT code and VASP agreed within 0.05 eV on a centre and 1 point on a share nine times in ten, but another choice of orbitals often changes a share by 10 to 60% of itself, and typically moves a centre by 0.1 eV, or by 0.3 for an early metal's d and 0.7 for a metal's p."}, "notes": ["Our DFT code projects the states on free atoms' orbitals, made orthogonal by Löwdin's method, and our own script averages over energy, so counts and shares are approximate.", "A shell's centre is the mean energy of the middle 80% of its filled states, over all its element's atoms, and its marks are the means around their 10% and 90% points. Its count includes its share of the bonds, so a formally empty shell has one too.", "Energies are from the Fermi level, and states are counted down to −17 eV. A shell may have gaps between its marks, so its centre is a mean and needn't be a level. Weight in a distant band can pull a mark far out, and the centre too.", "Densities of states are of both spins, and are converged to about 5%, except beside narrow peaks and in dips. Those at the Fermi level are averaged over about 0.1 eV, so beside a steep edge they take in its tail.", "The rest of the states lies in shells that aren't named, such as most elements' outer s, or in no orbital, as between the atoms. Most metals' empty p shells aren't projected on, so their neighbours' counts and shares take in part of that weight.", "The empty d shell of Sr is projected on for the shares, and not for the counts.", "The d shell of Sr is wide enough to take in part of the neighbours' states, so its weight at the Fermi level can be too high."], "values": {"filled_shells": {"Al 3p": {"electrons_per_atom": 2.6, "centre_eV": -2.84, "lower_mark_eV": -7.9, "upper_mark_eV": -0.4}, "Si 3p": {"electrons_per_atom": 3.5, "centre_eV": -2.73, "lower_mark_eV": -5.8, "upper_mark_eV": -0.9}}, "states_at_the_fermi_level_per_eV_per_atom": 0.42, "mean_states_per_eV_per_atom_in_ranges_from_the_fermi_level": {"−1.5 to 0 eV": 0.4, "−0.3 to 0 eV": 0.42, "0 to 0.3 eV": 0.44, "0 to 1.5 eV": 0.43}, "shares_at_the_fermi_level_percent": {"Sr 4d": 41, "Si 3p": 26, "Al 3p": 22, "the rest": 11}, "states_at_the_fermi_level_per_eV_per_atom_of_its_element": {"Sr 4d": 0.46, "Al 3p": 0.37, "Si 3p": 0.29}}, "structure": {"cell": {"a": 4.391, "b": 11.898, "c": 15.77}, "sites": [["Sr", "4c", 0, 0.03, 0.25], ["Sr", "8f", 0, 0.3379, 0.0997], ["Al", "8f", 0, 0.3741, 0.6178], ["Si", "4c", 0, 0.7458, 0.25], ["Si", "8f", 0, 0.0728, 0.0502]], "relaxed_in": "r²SCAN", "starting_structure": "a calculated one from the Alexandria database"}, "ground_state": {"method": "r²SCAN", "program": "our DFT code", "energy_above_hull_meV_per_atom": 102, "magnetic_order": "none"}, "notes_on_the_results": {"notes": ["Within 1.5 eV of the Fermi level the density of states, per eV and atom and averaged over about 0.1 eV, is highest (0.64) at −0.50 eV. It stays above half of that from −0.68 to +1.08 eV. Within 1.5 eV of the Fermi level it is lowest (0.21) at −0.80 eV."]}, "run_times": {"this_property": ["Our DFT code, r²SCAN single point with density of states, 2 runs (16 atoms, 243 k-points, 1,280-point k-mesh for the density of states): 38 s to 2.0 min each on 16 vCPUs.", "Of these, the runs added for the analysis of the shells (methods run: r²SCAN) used 32 vCPU-minutes.", "Of these, the runs added for the analysis of the Fermi level (methods run: r²SCAN) used 10 vCPU-minutes.", "A calculation may also rest on runs that weren't added for it."]}}